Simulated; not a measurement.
{"formula": "CsRu(NH3)6(ClO4)2Cl2", "space_group": "R-3", "property": "Bader charges", "method": {"name": "r²SCAN+rVV10, with Bader's analysis of the density", "program": "our DFT code", "known_error": "In our tests on over 100 crystals, our DFT code's and VASP's mean charges of an element differed by 0.01 e in the median, and by about 0.3 e at most, in perchlorates, where our DFT code's match a calculation with all the electrons."}, "notes": ["Sites are numbered by element in the order of the structure's list, and are given only where an element's atoms differ by 0.05 e or more.", "A Bader charge is not an oxidation state: in a salt it's usually smaller, and in an alloy it also counts how the atoms share the space.", "Our own script averages the atoms' charges, and gives any maximum of the density on a bond between two like atoms of a non-metal or metalloid to those atoms.", "The remaining notes are on the crystal's structure and ground state.", "Without a U, the gap in r²SCAN+rVV10 of a compound with moments on an open d shell can be several times too narrow.", "r²SCAN+rVV10 can choose the wrong magnetic order, or give one to a crystal that really has none."], "caution": "The crystal's structure or ground state is in some doubt; see the notes after the results.", "structure": {"cell": {"a": 7.268, "c": 27.023}, "sites": [["Cs", "3a", 0, 0, 0], ["Ru", "3b", 0, 0, 0.5], ["O", "6c", 0, 0, 0.3655], ["O", "18f", 0.0687, 0.2125, 0.7062], ["N", "18f", 0.0614, 0.5757, 0.1227], ["H", "18f", 0.0332, 0.3307, 0.5507], ["H", "18f", 0.0725, 0.5371, 0.8598], ["H", "18f", 0.0666, 0.5149, 0.0891], ["Cl", "6c", 0, 0, 0.1295], ["Cl", "6c", 0, 0, 0.3118]], "relaxed_in": "r²SCAN+rVV10", "starting_structure": "a measured one from the Crystallography Open Database"}, "values": {"mean_charges_e": {"Cs": 0.92, "Ru": 1.41, "O": -1.07, "N": -1.14, "H": 0.44, "Cl": 1.28}, "charges_of_unlike_sites_e": {"Cl1": -0.77, "Cl2": 3.34}, "mean_basin_volumes_Å3": {"Cs": 36.0, "Ru": 12.9, "O": 17.1, "N": 14.0, "H": 3.4, "Cl": 20.0}}, "ground_state": {"method": "r²SCAN+rVV10", "program": "our DFT code", "energy_above_hull_meV_per_atom": 403, "magnetic_order": "ferromagnetic", "kind_of_order_is_decided_in_this_method": false}, "notes_on_the_results": {"notes": ["The remaining notes are on the crystal's structure and ground state.", "The magnetic order is undecided, since the lowest states are too close to rank with confidence. The spins lie 7.3 Å or more apart and hardly couple, so they would be paramagnetic at all but the lowest temperatures.", "The ground state leaves out spin–orbit coupling, which is strong on Ru, and can change or remove the moments, and with them the order and any gap."]}, "run_times": {"this_property": ["Our DFT code, r²SCAN+rVV10 single point with Bader charges (38 atoms, 100 k-points, spin-polarised): 48 s on 16 vCPUs (AMD EPYC)."]}}